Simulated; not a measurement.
{"step": "H2* → 2 H*", "covered_by": "CO*, 10 in the cell, or 9.0 a nm²", "face": "Mo(321)", "about": "Part of a network of reactions for the thermal atomic layer deposition of Mo on itself. The slab was cut from the crystal at rev-vdW-DF2's lattice (a = 3.149 Å), and is 8.2 Å thick, with its lowest 45% of atoms held. It has narrow (110) terraces, between close-packed steps. In rev-vdW-DF2's tests of this slab with Cl, CO and an adatom, a finer k-mesh than the energies' moved an energy of adsorption by up to 0.02 eV (0.9%), a wider cell (where the site was the same) by 0.010 eV (0.5%), and more held layers by 0.007 eV (0.4%), where the percentages are of those energies' mean size.", "method": "Plane-wave PAW DFT in our DFT code. rev-vdW-DF2 made the structures and vibrations, from starts that learned potentials proposed, and r²SCAN+rVV10, optB88-vdW and RPBE are single points on those structures. optB88-vdW is close kin to rev-vdW-DF2, so their agreement shows little. RPBE has no dispersion, so it binds large fragments too weakly, to the slab and to each other. A star marks what is adsorbed. Energies are electronic, with no zero-point energy unless they say so. PET-MAD ran with D3 dispersion. The slab is Mo66, with its lowest 30 atoms held, in a cell of 1.11 nm² by 25 Å, with a dipole correction. Its k-mesh is 2×2 shifted for structures and 3×3 for energies, which are extrapolated from a Gaussian smearing of 0.2 eV. Each energy had a search for lower electronic states. rev-vdW-DF2's also tested for a magnet, and the other methods have spin only where it found one. In a bond or a structure the slab's atoms are marked (s) and the layer's (l), and z is from the slab's highest atom under the layer alone. Atoms count as bonded within 1.22 times the sum of their covalent radii plus 0.1 Å, and hollows of different stacking aren't told apart. Wavenumbers are with the slab held still, so by the reduced mass the stretch of a bond to one of its atoms is too low, by up to about half where that atom is much the lighter. The layer is held still too, so the stretch of a heavy atom's bond to one of its light atoms can be several times too low. The layer's copies are spectators, and whatever the equation names is added to them. Every structure has that same count, which stay whole on the slab but are arranged anew, and its energy is taken against the layer alone, as its own search arranged it, which needn't be the lowest way. What is added can squeeze the spectators into the rest of a small cell, which can cost more than on a wide face at this coverage. Only a metal atom that is added, bare or in a complex, may bond to spectators, and not if one of its ligands is their like. Any other bond to one counts as another species, and so as another step. Whether such a layer would form, or last at a process's temperature, isn't tested here. Each reactant and product is at its lowest found, in a cell of its own with the whole layer. But H2* was sought by landing the free molecule, so a lower form may lie behind a barrier. A path may pass through such a form, and the values still count from the given one.", "the_layer_alone_in_rev-vdW-DF2": {"copies_by_their_bonds": {"C to 4 Mo; O to 1 Mo": 3, "C to 3 Mo; O to 2 Mo": 2, "C to 1 Mo": 2, "C to 2 Mo; O to 1 Mo": 1, "C to 3 Mo": 1, "C to 3 Mo; O to 1 Mo": 1}}, "search": "The learned potential PET-MAD began 18 scans and 40 guesses with the bonds half made, tried tops in 64 further arrangements of the spectators, and refined the lowest. DFT tried 3 of its lowest paths, and a lower one may exist. Moves between sites, of the spectators too, are taken to be faster than the step.", "known_errors": ["Against 15 barriers of small molecules on Ru, Rh, Ir and NiAl, derived from measurements (three are those of functionals that match molecular beams, one of them RPBE), the mean absolute error was 0.41 eV (46% of the mean size) in rev-vdW-DF2, 0.50 (55%) in r²SCAN+rVV10, 0.35 (39%) in optB88-vdW and 0.16 (18%) in RPBE. On average rev-vdW-DF2 put the 7 from the gas 0.56 eV (77%) too low, the 5 splittings on the surface 0.29 eV (31%) too low and the 3 recombinations 0.28 eV (22%) too high. In rev-vdW-DF2, 29 differences between them of over 0.2 eV (0.87 on average) were 58% off, and 86% had the right sign. So rev-vdW-DF2 missed our pass mark (0.2 eV and 25%, with differences under 50% off and 85% right in sign). RPBE met it. Trends between faces are barely tested. No measured case had a halogen, a precursor or a large ligand, or was on Mo or a silicide.", "That check is of clean faces. Among spectators only two values were checked, water's binding among O on Ru and CO's barrier to burning among O on Rh (with 0.44 of a layer, against the measured 0.5), and the mean absolute error was 0.18 eV (20% of the mean size) in rev-vdW-DF2, 0.33 (37%) in r²SCAN+rVV10, 0.18 (21%) in optB88-vdW and 0.27 (30%) in RPBE. These are too few for a pass.", "A lower arrangement may exist. A fragment that is no step's reactant has seldom had such a start.", "Of 161 random states and tops on covered faces, a search twice as long from another seed found one lower by over 0.1 eV for 29 (18%), by 1.12 eV at most, and only a higher one for 25. It found one for 1 of the 2 that had none.", "In 14 random cases with no spin in the narrower cells, VASP's r²SCAN+rVV10 gave the saddles' heights over their two ends within 0.008 eV of this program's on average (1.0% of their mean size), and 0.04 eV at worst."], "outcome": "The top is a saddle that was converged on DFT's forces, with a negative curvature along its mode. DFT relaxations from its two sides gave the structures before and after it. Those could stop at 0.05 eV/Å, so either may be a shelf and no true minimum.", "top_above_the_reactants_eV": {"covered": {"rev-vdW-DF2": 0.2, "r²SCAN+rVV10": 0.18, "optB88-vdW": 0.4, "RPBE": 0.53, "range": "0.35 eV, 107% of their mean size (0.22 eV without RPBE)"}, "clean": {"rev-vdW-DF2": 0.04, "r²SCAN+rVV10": 0.01, "optB88-vdW": 0.05, "RPBE": 0.03}}, "top_above_the_free_molecule_eV": {"covered": {"rev-vdW-DF2": -0.07, "r²SCAN+rVV10": -0.13, "optB88-vdW": 0.14, "RPBE": 0.54, "range": "0.67 eV, 305% of their mean size (0.27 eV without RPBE)", "signs": "differ"}, "clean": {"rev-vdW-DF2": -0.4, "r²SCAN+rVV10": -0.56, "optB88-vdW": -0.35, "RPBE": -0.24}}, "top_above_the_products_eV": {"covered": {"rev-vdW-DF2": 0.76, "r²SCAN+rVV10": 0.79, "optB88-vdW": 0.93, "RPBE": 1.2, "range": "0.44 eV, 48% of their mean size (0.17 eV without RPBE)"}, "clean": {"rev-vdW-DF2": 1.13, "r²SCAN+rVV10": 1.23, "optB88-vdW": 1.15, "RPBE": 1.13}}, "reaction_energy_eV": {"covered": {"rev-vdW-DF2": -0.56, "r²SCAN+rVV10": -0.61, "optB88-vdW": -0.53, "RPBE": -0.67, "range": "0.14 eV, 24% of their mean size (0.08 eV without RPBE)", "signs": "agree"}, "clean": {"rev-vdW-DF2": -1.09, "r²SCAN+rVV10": -1.22, "optB88-vdW": -1.1, "RPBE": -1.1}}, "rise_of_the_top_from_the_clean_face_eV": {"rev-vdW-DF2": 0.34, "r²SCAN+rVV10": 0.43, "optB88-vdW": 0.49, "RPBE": 0.78, "range": "0.44 eV, 86% of their mean size (0.15 eV without RPBE)", "signs": "agree"}, "entrance": "PET-MAD pressed the molecule through the layer onto the slab and lifted it off in several ways, and DFT relaxed only the highest point of the lowest one or two, with the height of its centre held and springs that keep its bonds from stretching far, which can raise it. A point whose layer then moved by over 0.8 Å is passed over, so the easiest way in may be lower. It lay 4.4 Å from the slab, and at -0.02 eV against the free molecule in rev-vdW-DF2. So no clear barrier over the gas was seen, but the potential may hide one further in. The layer moved by up to 0.4 Å in that relaxation, so a point further in may lie higher.", "rates": {"about": "By transition-state theory, at kT/h over the highest in free energy of the top and the two sides, with no tunnelling, diffusion or count of equivalent paths. Where two fragments meet, a constant is per site, and is to be multiplied by both coverages. The adsorbate's atoms vibrate harmonically on a rigid slab, with imaginary modes and those under 50 cm⁻¹ raised to that, which understates the entropy of what is loosely bound. They leave out the layer's own vibrations and the entropy of its arrangements.", "°C": [200, 300, 400], "forward": {"rev-vdW-DF2_zero_point_change_to_the_top_eV": -0.1, "rev-vdW-DF2_prefactor_over_the_top_at_300_°C_per_s": "5.0e+12", "log10_rate_constant_per_s": {"rev-vdW-DF2": [11.6, 11.8, 12.0], "r²SCAN+rVV10": [11.9, 12.0, 12.1], "optB88-vdW": [9.5, 10.1, 10.5], "RPBE": [8.1, 8.9, 9.5], "range": [3.8, 3.1, 2.6], "range_without_RPBE": [2.4, 1.9, 1.6]}}, "backward": {"rev-vdW-DF2_zero_point_change_to_the_top_eV": -0.07, "rev-vdW-DF2_prefactor_over_the_top_at_300_°C_per_s": "1.5e+13", "log10_rate_constant_per_s": {"rev-vdW-DF2": [5.8, 7.1, 8.1], "r²SCAN+rVV10": [5.4, 6.8, 7.9], "optB88-vdW": [3.9, 5.6, 6.8], "RPBE": [1.1, 3.3, 4.8], "range": [4.7, 3.8, 3.3], "range_without_RPBE": [1.9, 1.5, 1.3]}}, "from_the_gas": {"about": "Of an ideal gas that is trapped at every collision, and then either leaves or takes this step, on 15 sites a nm². It assumes a free way to where the path begins, which may be a ready hole in the layer, so the real chance may be orders of magnitude lower.", "collisions_per_site_and_s_at_10_Pa": [57000.0, 52000.0, 48000.0], "log10_chance_per_collision_if_the_way_in_is_free": {"rev-vdW-DF2": [-1.2, -1.4, -1.4], "r²SCAN+rVV10": [-0.7, -0.9, -1.0], "optB88-vdW": [-3.4, -3.2, -3.0], "RPBE": [-7.7, -6.7, -5.9], "range": [7.0, 5.8, 4.9], "range_without_RPBE": [2.7, 2.3, 2.0]}}}, "in_rev-vdW-DF2": {"apart": {"H2*": "H to 1 Mo (×2)", "H*": "H to 3 Mo"}, "along_the_path": {"before": {"eV_against_the_top_on_the_structures_mesh": -0.15, "parting_H1–H2_Å": 0.83, "bonded": "H to 1 Mo (×2)"}, "top": {"eV_against_the_top_on_the_structures_mesh": 0.0, "parting_H1–H2_Å": 1.22, "bonded": "H to 1 Mo; H to 2 Mo"}, "after": {"eV_against_the_top_on_the_structures_mesh": -0.35, "parting_H1–H2_Å": 2.44, "bonded": "H to 2 Mo; H to 3 Mo"}}, "at_the_top": {"bonds_to_the_slab_Å": {"H1–Mo(s)": [1.76], "H2–Mo(s)": [1.88, 2.13]}, "bader_charge_e": -0.32, "bader_charges_e": {"H1": -0.14, "H2": -0.18}, "work_function_eV": {"the_layer_alone": 5.98, "with_it": 5.98}, "wavenumbers_cm-1": "815i 489 658 772 1292 1726", "to_the_nearest_spectators_Å": ["H1–C(l) 2.23", "H2–C(l) 2.53", "H2–C(l) 2.55"], "structure_Å": "H1 0.00 0.00 0.97; H2 0.29 0.51 -0.10; Mo(s) -1.00 -0.85 -0.21; Mo(s) 1.34 -0.10 -1.85; C(l) -2.03 -0.73 1.53; C(l) 2.55 -0.62 -0.16; C(l) -1.01 2.70 -0.08"}}, "doubts": ["Some of these results are doubtful; see the notes after them."], "notes_on_the_results": {"doubts": ["On PET-MAD 8 of 40 starts of H2* on the clean face broke up, so it may split as it lands. Its state is only the lowest that stayed whole."]}, "run_times": ["a search for a fragment's layers with the learned potential PET-MAD (110 atoms): 4,876 s on 16 vCPUs (AMD EPYC).", "anneals by molecular dynamics, and relaxations with a learned potential, and not DFT (86 atoms): 76 s on one shared H100.", "relaxations with a learned potential, and not DFT (86 atoms): 1 s on one shared H100.", "rev-vdW-DF2 relaxation of a slab in our DFT code, 5 runs (86 atoms): 159 to 413 s each on 16 vCPUs (AMD EPYC, Intel Xeon).", "rev-vdW-DF2 single point on a slab in our DFT code, with a search for lower electronic states, 3 runs (86 to 88 atoms): 34 to 456 s each on 16 vCPUs (AMD EPYC, Intel Xeon).", "a search for a fragment's poses with the learned potential PET-MAD (68 atoms): 191 s on 16 vCPUs (AMD EPYC).", "a search for a step's saddles with the learned potential PET-MAD, 2 runs (68 to 88 atoms): 224 to 862 s each on 16 vCPUs (AMD EPYC).", "a search for a fragment's poses among spectators with the learned potential PET-MAD (88 atoms): 805 s on 16 vCPUs (AMD EPYC).", "rev-vdW-DF2 search for a saddle and its ends in our DFT code, with the learned potential PET-MAD choosing the steps (88 atoms): 2,596 s on 16 vCPUs (Intel Xeon).", "r²SCAN+rVV10 single point on a slab in our DFT code, with a search for lower electronic states, 2 runs (86 to 88 atoms): 206 to 231 s each on 16 vCPUs (AMD EPYC, Intel Xeon).", "optB88-vdW single point on a slab in our DFT code, with a search for lower electronic states, 2 runs (86 to 88 atoms): 91 to 138 s each on 16 vCPUs (AMD EPYC, Intel Xeon).", "RPBE single point on a slab in our DFT code, with a search for lower electronic states, 2 runs (86 to 88 atoms): 72 to 160 s each on 16 vCPUs (AMD EPYC, Intel Xeon).", "rev-vdW-DF2 force constants of an adsorbate by finite differences in our DFT code (88 atoms): 201 s on 16 vCPUs (AMD EPYC)."]}